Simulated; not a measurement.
{"formula": "Pd3CuZn", "space_group": "Cmcm", "property": "orbital make-up of the electronic states", "method": {"name": "r²SCAN, with Löwdin's projections of the states", "program": "our DFT code", "known_error": "In our tests on 61 crystals, our DFT code and VASP agreed within 0.05 eV on a centre and 1 point on a share nine times in ten, but another choice of orbitals often changes a share by 10 to 60% of itself, and typically moves a centre by 0.1 eV, or by 0.3 for an early metal's d and 0.7 for a metal's p."}, "notes": ["Our DFT code projects the states on free atoms' orbitals, made orthogonal by Löwdin's method, and our own script averages over energy, so counts and shares are approximate.", "A shell's centre is the mean energy of the middle 80% of its filled states, over all its element's atoms, and its marks are the means around their 10% and 90% points. Its count includes its share of the bonds, so a formally empty shell has one too.", "In our tests against measurement (in arXiv:1505.05245 and arXiv:2007.11150), r²SCAN put the d states of Zn and Cd 1.6 to 3.2 eV too high.", "Energies are from the Fermi level, and states are counted down to −12 eV, or −17 for Zn 3d. A shell may have gaps between its marks, so its centre is a mean and needn't be a level. Weight in a distant band can pull a mark far out, and the centre too.", "Densities of states are of both spins, and are converged to about 5%, except beside narrow peaks and in dips. Those at the Fermi level are averaged over about 0.1 eV, so beside a steep edge they take in its tail.", "The rest of the states lies in shells that aren't named, such as most elements' outer s, or in no orbital, as between the atoms. Most metals' empty p shells aren't projected on, so their neighbours' counts and shares take in part of that weight."], "values": {"filled_shells": {"Pd 4d": {"electrons_per_atom": 9.5, "centre_eV": -2.56, "lower_mark_eV": -4.5, "upper_mark_eV": -0.7}, "Cu 3d": {"electrons_per_atom": 9.8, "centre_eV": -2.19, "lower_mark_eV": -3.8, "upper_mark_eV": -0.9}, "Zn 3d": {"electrons_per_atom": 10.0, "centre_eV": -7.01, "lower_mark_eV": -7.1, "upper_mark_eV": -6.2}}, "states_at_the_fermi_level_per_eV_per_atom": 0.3, "mean_states_per_eV_per_atom_in_ranges_from_the_fermi_level": {"−1.5 to 0 eV": 1.53, "−0.3 to 0 eV": 0.4, "0 to 0.3 eV": 0.28, "0 to 1.5 eV": 0.26}, "shares_at_the_fermi_level_percent": {"Pd 4d": 52, "Cu 3d": 9, "the rest": 38}, "states_at_the_fermi_level_per_eV_per_atom_of_its_element": {"Pd 4d": 0.26, "Cu 3d": 0.14, "Zn 3d": 0.006}}, "structure": {"cell": {"a": 4.109, "b": 16.375, "c": 4.113}, "sites": [["Pd", "4c", 0, 0.0579, 0.25], ["Pd", "4c", 0, 0.2499, 0.25], ["Pd", "4c", 0, 0.4423, 0.25], ["Cu", "4c", 0, 0.6522, 0.25], ["Zn", "4c", 0, 0.8476, 0.25]], "relaxed_in": "r²SCAN", "starting_structure": "a calculated one from the Alexandria database"}, "ground_state": {"method": "r²SCAN", "program": "our DFT code", "energy_above_hull_meV_per_atom": 5, "magnetic_order": "none"}, "notes_on_the_results": {"notes": ["Within 1.5 eV of the Fermi level the density of states, per eV and atom and averaged over about 0.1 eV, is highest (2.88) at −1.45 eV. It stays above half of that from −2.48 to −0.43 eV, which reaches beyond those 1.5 eV. Within 1.5 eV of the Fermi level it is lowest (0.22) at +0.45 eV."]}, "run_times": {"this_property": ["Our DFT code, r²SCAN single point with density of states (10 atoms, 9×9×9 k-mesh, 4,624-point k-mesh for the density of states): 53 s on 16 vCPUs (AMD EPYC)."]}}